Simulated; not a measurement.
{"formula": "Ca2MgMoN4", "space_group": "Pmn2_1", "property": "band gap under pressure", "method": {"name": "r²SCAN, from cells of slightly less and more volume with the shape and atoms relaxed, at 0 K", "program": "dft", "known_error": "In our tests of r²SCAN on nine mostly stiff crystals without moments, the gap's dE/d ln V was on average 1.0 eV from the measured one and its dE/dP 7 meV per GPa, though a soft crystal's error per GPa can be many times that."}, "notes": ["The remaining notes are on the crystal's structure and ground state.", "The gap in r²SCAN is typically 20 to 30% too narrow, by our tests."], "caution": "Some of these results are doubtful; see the notes after them.", "structure": {"cell": {"a": 7.074, "b": 6.424, "c": 5.386}, "sites": [["Ca", "4b", 0.2469, 0.1761, 0], ["Mg", "2a", 0, 0.3477, 0.4823], ["Mo", "2a", 0, 0.6615, 0.973], ["N", "2a", 0, 0.3949, 0.1008], ["N", "2a", 0, 0.6385, 0.635], ["N", "4b", 0.2274, 0.8066, 0.0479]], "relaxed_in": "r²SCAN", "starting_structure": "a calculated one from the Alexandria database"}, "values": {"gap_slope_with_pressure_meV_per_GPa": 16.3, "gap_slope_with_log_volume_eV": -1.54, "least_direct_gap_slope_with_log_volume_eV": -1.51, "hydrostatic_bulk_modulus_GPa": 94.4}, "ground_state": {"method": "r²SCAN", "program": "dft", "energy_above_hull_meV_per_atom": 35, "band_gap_eV": 2.84, "magnetic_order": "none"}, "notes_on_the_results": {"notes": ["With 2% less and more volume (steps of 0.02 in ln V), and the shape and atoms relaxed, the pressure changes by +1.93 and −1.85 GPa, which is a bulk modulus of 94.4 GPa. Each 1% of volume changes a by 0.27%, b by 0.05% and c by 0.67%.", "The r²SCAN gap changes by +32 meV when squeezed and by −30 meV when stretched, so dE/d ln V is −1.54 eV and dE/dP is 16.3 meV per GPa.", "The least direct gap changes by +30 meV when squeezed and by −30 meV when stretched, so its dE/d ln V is −1.51 eV and its dE/dP is 16.0 meV per GPa.", "In this method a strain lowers the structure's energy, so it is mechanically unstable, and these results are for it with its symmetry kept."]}, "run_times": {"this_property": ["r²SCAN relaxation in a fixed cell, 8 runs (16 atoms, 160 k-points): from 12 s (4 steps) to 28 s (5 steps) on 16 vCPUs (AMD EPYC), summing to 2.6 min.", "r²SCAN single point with band energies, 2 runs (16 atoms, 48 k-points, bands at 49 k-points): 25 to 28 s each on 4 vCPUs (AMD EPYC).", "r²SCAN single point with band energies (16 atoms, 48 k-points, bands at 49 k-points): 10 s on 16 vCPUs (AMD EPYC).", "Together these used 48 vCPU-minutes."]}}